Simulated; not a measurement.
{"formula": "Mg2TaN3", "space_group": "C2/m", "property": "surface energy and band edges", "of": {"face": "(1 3 1)", "termination": "Mg2TaN3, with Mg2TaN3 at 2.18 Å beneath it as cut"}, "method": {"name": "r²SCAN on a slab, with HSE06 for the band edges that are marked so", "program": "dft", "known_error": "In our tests on ten faces, ionisation energies were on average 0.4 eV off in HSE06 and 0.8 in r²SCAN, and up to 1.1 and 1.7 too low (MgO), and seven faces' affinities 0.3 and 0.4 eV off on average, and up to 0.9 and 1.2; the surface energy is untested."}, "notes": ["The cut breaks 14.0 Mg–N (2.19 to 2.26 Å) and 7.0 Ta–N (2.09 to 2.12 Å) bonds per nm², for the two new faces together.", "The slab is bare and stoichiometric. A learned potential (PET-OMat) chose its cut and starting positions, from which r²SCAN relaxed it, with its middle held. A reconstruction may have been missed.", "The values leave out spin–orbit coupling.", "The remaining notes are on the crystal's structure and ground state.", "The gap in r²SCAN is typically 20 to 30% too narrow, by our tests."], "values": {"surface_energy_J_per_m2": 1.27, "ionisation_energy_eV": 4.5, "electron_affinity_eV": 2.96, "ionisation_energy_hse06_eV": 4.9, "electron_affinity_hse06_eV": 2.75, "gap_at_face_eV": 1.54, "tensile_surface_stress_averaged_over_directions_N_per_m": 3.3, "outer_atoms_move_out_from_slab_middle_A": {"N": {"least": -0.03, "greatest": 0.08}, "Mg": 0.02, "Ta": -0.13}}, "structure": {"cell": {"a": 5.35, "b": 9.251, "c": 5.351, "beta": 109.64}, "sites": [["Mg", "2a", 0, 0, 0], ["Mg", "2d", 0, 0.5, 0.5], ["Mg", "4g", 0, 0.3372, 0], ["Ta", "4h", 0, 0.168, 0.5], ["N", "4i", 0.2308, 0, 0.7377], ["N", "8j", 0.2479, 0.1743, 0.2672]], "relaxed_in": "r²SCAN", "starting_structure": "a guess, made by putting other elements into another crystal's structure, and relaxing or resizing it with learned potentials", "slab": {"atoms": 96, "thickness_A": 17.4, "surface_cell": {"a": 6.9, "b": 8.75, "gamma": 71.5}}}, "ground_state": {"method": "r²SCAN", "program": "dft", "energy_above_hull_meV_per_atom": 0, "magnetic_order": "none"}, "run_times": {"this_property": ["The learned potential PET-OMat, first guess at the structure, which DFT may not use (12 atoms): 10 s on 4 vCPUs (AMD EPYC).", "The learned potential PET-OMat, screening and relaxations of candidate slabs, 3 runs (at most 128 atoms): from 58 s (1 face) to 8.7 min (17 faces) on 16 vCPUs (AMD EPYC), summing to 11 min.", "r²SCAN relaxation in a fixed cell, 6 runs (6 k-points, cell with vacuum): from 11 s (48 atoms, 5 steps) to 49 s (96 atoms, 8 steps) on 16 vCPUs (AMD EPYC), summing to 2.5 min.", "r²SCAN single point, 8 runs (cell with vacuum): from 11 s (48 atoms, 6 k-points) to 38 s (96 atoms, 12 k-points) on 16 vCPUs (AMD EPYC), summing to 2.7 min.", "r²SCAN single point, 4 runs: from 8 s (12 atoms, 132 k-points) to 36 s (60 atoms, 4 k-points, cell with vacuum) on 4 vCPUs (AMD EPYC), summing to 61 s.", "r²SCAN single point with band energies, 3 runs (cell with vacuum): from 55 s (96 atoms, 12 k-points, bands at 14 k-points) to 62 s (96 atoms, 9 k-points, bands at 20 k-points) on 16 vCPUs (AMD EPYC), summing to 2.9 min.", "r²SCAN single point with band energies, 2 runs (12 atoms, bands at 1 k-point): 5 s (63 k-points) and 6 s (84 k-points) on 4 vCPUs (AMD EPYC).", "HSE06 single point with band energies (12 atoms, 84 k-points, bands at 2 k-points): 18 s on 16 vCPUs (AMD EPYC).", "HSE06 single point, 3 runs (cell with vacuum): from 6.5 min (48 atoms, 6 k-points) to 14 min (60 atoms, 4 k-points) on 16 vCPUs (AMD EPYC), summing to 33 min.", "Together these used 14 vCPU-hours.", "These runs were for 3 cuts of its faces together."]}}